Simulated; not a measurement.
{"formula": "SrNi4P2", "space_group": "Cmmm", "property": "plasma frequency and Fermi velocity", "method": {"name": "r²SCAN", "program": "The DFT code and BoltzTraP2 26.3.1", "known_error": "In our tests on 28 metals, its plasma frequencies missed the measured ones by 13% in the median and were mostly too high, most of all in the magnets Fe and FeSn, at 1.7 and 2.6 times the measured."}, "notes": ["BoltzTraP2 interpolated the bands from 822 irreducible k-points. The sums over the Fermi surface are at 300 K, without spin–orbit coupling. The plasma frequency is Drude's, unscreened. All electrons are taken to have one mean free path λ, which isn't calculated. Correlations that make electrons heavier are left out."], "values": {"plasma_frequency_eV": 3.95, "rms_fermi_velocity_1e5_m_per_s": 3.33, "resistivity_times_mean_free_path_1e-16_ohm_m2": 11.4, "lowest_plasma_frequency_eV": 3.52, "highest_plasma_frequency_eV": 4.41, "resistivity_times_mean_free_path_along_best_axis_1e-16_ohm_m2": 8.49, "resistivity_times_mean_free_path_along_worst_axis_1e-16_ohm_m2": 18.2}, "structure": {"cell": {"a": 3.897, "b": 13.765, "c": 3.894}, "sites": [["Sr", "2a", 0, 0, 0], ["Ni", "4i", 0, 0.3067, 0], ["Ni", "4j", 0, 0.1936, 0.5], ["P", "4j", 0, 0.3765, 0.5]], "relaxed_in": "r²SCAN", "starting_structure": "a calculated one from the Alexandria database"}, "ground_state": {"method": "r²SCAN", "program": "dft", "energy_above_hull_meV_per_atom": 72, "magnetic_order": "none"}, "notes_on_the_results": {"notes": ["The plasma frequency is 4.41 eV along a, 3.87 along c and 3.52 along b, with a root mean square of 3.95. On their own k-mesh, these sums have 0.80 states per eV and atom at the Fermi level.", "The resistivity times λ is 8.49 × 10⁻¹⁶ Ω m² along a, 10.9 along c and 18.2 along b, with a harmonic mean of 11.4."]}, "run_times": {"this_property": ["r²SCAN single point with band energies (7 atoms, 400 k-points, bands at 132 k-points): 24 s on 4 vCPUs (Intel Xeon).", "r²SCAN single point with band energies, 4 runs (7 atoms, 400 k-points): from 7 s (bands at 335 k-points) to 11 s (bands at 822 k-points) on 16 vCPUs, summing to 34 s.", "BoltzTraP2, band interpolation and Boltzmann transport, 3 runs (7 atoms, 7 bands): from 8 s (132 irreducible k-points) to 10 s (822 irreducible k-points) on 4 vCPUs (AMD EPYC), summing to 26 s.", "Together these used 12 vCPU-minutes."]}}